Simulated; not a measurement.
{"formula": "FeTa2F12", "space_group": "P-1", "property": "relaxed structure and formation energy", "method": {"name": "r²SCAN+U+rVV10 (U = 2.5 eV on Fe)", "program": "dft", "known_error": "On oxides and halides with a U in our tests, it missed measured formation enthalpies by 0.03 eV per atom and volumes by 2% on average; but in 131 F-rich crystals, r²SCAN+rVV10, mostly without a U, made every volume smaller than the measured one, by 6% on average. Its competing phases and elements may have used any of our builds. Put on one zero, their energies agreed within 0.13 meV per atom in nine of ten, but about one magnetic run in fifty ended in another state."}, "notes": ["The values with spin–orbit coupling rest on a further run, with no atom moved and the spins started along c. All the others leave it out.", "The hull is built from a list of measured and predicted phases of these elements, in the same method. Most of those were relaxed by a learned potential and then loosely by DFT, which in a few left the potential's cell as it was.", "The energies of the metals with a U, and of O₂, F₂ and Cl₂, each have a shift that is fitted to measured formation enthalpies.", "In our tests on fluorides of Cr and Co, the method favoured the metal's higher valence by about 0.2 eV per metal atom, which bears on the energy above the hull.", "A label such as F1 counts that element's sites, in the structure's order.", "The formation energy is relative to Fe's fitted energy, bcc Ta and F₂'s fitted energy.", "Our list of phases has no other structure of this formula, so none was compared.", "In our tests on five chlorides and bromides, the gap in r²SCAN with a U was up to 1.5 eV too narrow. We have tested no fluoride, whose gap may be several eV too narrow.", "r²SCAN+U+rVV10 can choose the wrong magnetic order, or give one to a crystal that really has none."], "caution": "Some of these results are doubtful; see the notes after them.", "structure": {"cell": {"a": 4.951, "b": 5.443, "c": 8.731, "alpha": 74.61, "beta": 90.15, "gamma": 63.06}, "sites": [["Fe", "1a", 0, 0, 0], ["Ta", "2i", 0.2586, 0.517, 0.7266], ["F", "2i", 0.0323, 0.2608, 0.4528], ["F", "2i", 0.0061, 0.7308, 0.8663], ["F", "2i", 0.0719, 0.2655, 0.7994], ["F", "2i", 0.4511, 0.742, 0.0688], ["F", "2i", 0.4515, 0.7441, 0.71], ["F", "2i", 0.4608, 0.7357, 0.3711]], "relaxed_in": "r²SCAN+U+rVV10 (U = 2.5 eV on Fe)", "before_relaxation": {"source": "a guess, made by putting other elements into another crystal's structure, and relaxing or resizing it with learned potentials", "space_group": "P-1", "cell": {"a": 5.243, "b": 5.48, "c": 9.232, "alpha": 74.06, "beta": 88.54, "gamma": 62.3}, "sites": [["Fe", "1a", 0, 0, 0], ["Ta", "2i", 0.2811, 0.4952, 0.7403], ["F", "2i", 0.0198, 0.2626, 0.4147], ["F", "2i", 0.0641, 0.6976, 0.8851], ["F", "2i", 0.1068, 0.2415, 0.8124], ["F", "2i", 0.4168, 0.7787, 0.0778], ["F", "2i", 0.4662, 0.7209, 0.7175], ["F", "2i", 0.4664, 0.7397, 0.3681]]}}, "values": {"formation_energy_eV_per_atom": -3.308, "energy_above_hull_meV_per_atom": 0, "band_gap_eV": 3.06, "gap_is_direct": false, "least_direct_gap_eV": 3.09, "density_g_per_cm3": 5.36, "volume_Å3_per_atom": 13.34, "magnetic_order": "ferromagnetic", "kind_of_order_is_decided_in_this_method": false, "net_moment_μB_per_formula_unit": 4.0, "formation_energy_with_spin_orbit_eV_per_atom": -3.306, "band_gap_with_spin_orbit_eV": 2.98, "dimensions_of_bonding": 2, "is_polar": false, "nearest_neighbours_Å": {"Ta–F": 1.84, "Fe–F": 2.01}, "neighbours": {"Fe": "6 F (2 at 2.01, 2 at 2.09 and 2 at 2.10 Å) [FeF₆ octahedron]", "Ta": "6 F at 1.84 to 2.01 Å [TaF₆ octahedron, angles 82 to 98°]", "F1, F5 and F6": "1 Ta at 1.84 to 1.86 Å", "F2, F3 and F4": "1 Ta at 1.95 to 2.01 Å and 1 Fe at 2.01 to 2.10 Å (Ta–F–Fe 138 to 145°)"}, "shortest_distances_of_other_pairs_Å": {"Fe–Ta": 3.76}, "lowest_mixture_of_other_formulas": [{"formula": "TaF5", "space_group": "C2/m", "share_of_atoms": 0.8, "formation_energy_eV_per_atom": -3.463, "structure_is_from": "the Materials Project"}, {"formula": "FeF2", "space_group": "P4_2/mnm", "share_of_atoms": 0.2, "formation_energy_eV_per_atom": -2.537, "structure_is_from": "the Materials Project"}], "energy_above_that_mixture_meV_per_atom": -30}, "notes_on_the_results": {"notes": ["DFT reaches this structure both by itself and after a learned potential has taken the relaxation's first steps. No distortion of lower symmetry was looked for, except any that an order of spins or orbitals brings, so the crystal may be unstable against one.", "The lowest orders that were compared lie within 1 meV per magnetic atom of each other, so in this method the crystal would order only below about 10 K, if at all, unless other pairs of spins couple more strongly.", "Through its 6 F, Fe shares corners with 6 Ta. Through its 6 F, Ta shares corners with 3 Fe.", "The strongest bonds, judged by their lengths, form layers, and the shortest contact between those is F–F at 2.80 Å.", "The magnetic order is undecided, since the lowest states are too close to rank with confidence.", "The gap depends on the order: in r²SCAN+U+rVV10 and on the same k-points, another state, with opposed spins and no net moment, has a gap that is 0.05 eV wider.", "Occupations of the d shells' natural orbitals, out of 1 for each spin, with U = 2.5 eV on Fe: Fe, majority 1.00 × 3, 0.99 × 2 and minority 0.99, 0.09, 0.06, 0.03, 0.02.", "The electrons with a U may settle in several states, and this is the lowest that a search found in this cell.", "The band gap is indirect, from the zone-boundary point k = (0.5, 0.5, 0.5) to the zone-boundary point k = (0, 0, 0.5). Both edges of the gap belong to the minority spin. The least direct gap within one spin lies at the zone-boundary point k = (0, 0.5, 0). Here k is in the reciprocal axes of the conventional cell."]}, "run_times": {"relaxation_and_ground_state": ["The learned potential PET-OMat, first guess at the structure, which DFT may not use (15 atoms): 16 s on 4 vCPUs (AMD EPYC).", "r²SCAN+U+rVV10 single point, 24 runs (spin-polarised): from 7 s (15 atoms, 48 k-points) to 40 s (30 atoms, 72 k-points, light settings) on 16 vCPUs (AMD EPYC), summing to 8.4 min.", "r²SCAN+U+rVV10 single point, 3 runs (15 atoms, light settings): from 13 s (60 k-points) to 25 s (32 k-points, spin-polarised) on 4 vCPUs (AMD EPYC), summing to 53 s.", "r²SCAN+U+rVV10 search for the lowest filling of the orbitals, 3 runs (15 atoms, spin-polarised, light settings): from 48 s (18 k-points) to 6.8 min (12 k-points) on 4 vCPUs (AMD EPYC), summing to 9.2 min.", "r²SCAN+U+rVV10 relaxation, 8 runs (spin-polarised): from 16 s (15 atoms, 32 k-points, 2 steps) to 89 s (30 atoms, 24 k-points, 10 steps) on 16 vCPUs (AMD EPYC), summing to 5.6 min.", "r²SCAN+U+rVV10 single point with band energies, 3 runs (15 atoms, spin-polarised): from 10 s (32 k-points, bands at 17 k-points) to 44 s (224 k-points, bands at 178 k-points) on 16 vCPUs (AMD EPYC), summing to 74 s.", "r²SCAN+U+rVV10+SOC single point with band energies (15 atoms, 32 k-points, bands at 17 k-points): 68 s on 16 vCPUs (AMD EPYC).", "Together these used 5.1 vCPU-hours."]}}